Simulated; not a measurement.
{"formula": "TiSnSe3", "space_group": "Pnma", "property": "electric field gradients and quadrupole couplings", "method": {"name": "r²SCAN+rVV10", "program": "dft", "known_error": "In our tests on 74 crystals, 83 quadrupole couplings of various elements lay typically 10% from the measured ones, and within 25% four times in five, though small ones can be far off."}, "notes": ["The gradients are for atoms at rest. Vzz is the tensor's principal value of largest size. A coupling is the size of eQVzz/h, for the isotope's tabulated quadrupole moment Q (Stone, IAEA, INDC(NDS)-0833, 2021). A site's number counts its element's sites in the structure's order.", "Spin–orbit coupling is left out, which can move the gradients at and beside Sn. In our tests it moved some heavy elements' by next to nothing, and Bi's in Bi₂Se₃ by over half."], "caution": "The crystal's structure or ground state is in some doubt; see the notes after the results.", "values": {"sites": {"Ti": {"Vzz_1e21_V_per_m2": -1.67, "asymmetry": 0.43, "Vzz_axis": "at 35° to its shortest bond (to Se)", "isotope": "49Ti", "quadrupole_coupling_size_MHz": 10.0, "highest_NQR_line_MHz": 2.1}, "Sn": {"Vzz_1e21_V_per_m2": -10.0, "asymmetry": 0.5}, "Se1": {"Vzz_1e21_V_per_m2": -2.33, "asymmetry": 0.71}, "Se2": {"Vzz_1e21_V_per_m2": 10.2, "asymmetry": 0.27}, "Se3": {"Vzz_1e21_V_per_m2": -12.9, "asymmetry": 0.51}}}, "structure": {"cell": {"a": 9.383, "b": 3.713, "c": 14.115}, "sites": [["Ti", "4c", 0.155, 0.25, 0.048], ["Sn", "4c", 0.0503, 0.25, 0.6663], ["Se", "4c", 0.0157, 0.25, 0.8932], ["Se", "4c", 0.1783, 0.25, 0.4879], ["Se", "4c", 0.2555, 0.25, 0.2164]], "relaxed_in": "r²SCAN+rVV10", "starting_structure": "a calculated one from the Alexandria database"}, "ground_state": {"method": "r²SCAN+rVV10", "program": "dft", "energy_above_hull_meV_per_atom": 15, "magnetic_order": "none"}, "notes_on_the_results": {"notes": ["The remaining notes are on the crystal's structure and ground state.", "The ground state's band edges weren't searched for again with spin–orbit coupling, so its gap with that may be too wide.", "In r²SCAN+rVV10, a gap as narrow as this crystal's is often half the real one, or less."]}, "run_times": {"this_property": ["r²SCAN+rVV10 single point with electric field gradients (20 atoms, 84 k-points): 17 s on 16 vCPUs (AMD EPYC)."]}}